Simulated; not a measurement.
{"formula": "Y4Ga2O9", "space_group": "Pbcn", "property": "orbital make-up of the electronic states", "method": {"name": "r²SCAN, with Löwdin's projections of the states", "program": "our DFT code", "known_error": "In our tests on 61 crystals, our DFT code and VASP agreed within 0.05 eV on a centre and 1 point on a share nine times in ten, but another choice of orbitals often changes a share by 10 to 60% of itself, and typically moves a centre by 0.1 eV, or by 0.3 for an early metal's d and 0.7 for a metal's p."}, "notes": ["Our DFT code projects the states on free atoms' orbitals, made orthogonal by Löwdin's method, and our own script averages over energy, so counts and shares are approximate.", "A shell's centre is the mean energy of the middle 80% of its filled states, over all its element's atoms, and its marks are the means around their 10% and 90% points. Its count includes its share of the bonds, so a formally empty shell has one too.", "What a shell has below the lowest energy that is counted, as in the 2s bands of N, O and F, is left out, so its count can be short.", "Energies are from the valence-band top, and states are counted down to −12 eV, or −17 for Ga 4s. A shell may have gaps between its marks, so its centre is a mean and needn't be a level. Weight in a distant band can pull a mark far out, and the centre too.", "The shares of the highest filled and the lowest empty state are means over any states that are degenerate with them. Those within 0.3 eV can differ, since a flatter band nearby can outweigh that state.", "The d shell of Y is wide enough to take in part of the neighbours' states, so its weight in the filled states can be too high.", "The remaining notes are on the crystal's structure and ground state.", "The gap in r²SCAN is typically 20 to 30% too narrow, by our tests."], "caution": "Some of these results are doubtful; see the notes after them.", "structure": {"cell": {"a": 11.45, "b": 6.033, "c": 10.967}, "sites": [["Y", "8d", 0.0005, 0.2499, 0.0844], ["Y", "8d", 0.1394, 0.2291, 0.7921], ["Ga", "8d", 0.2281, 0.4418, 0.5399], ["O", "4c", 0, 0.035, 0.25], ["O", "8d", 0.0542, 0.3847, 0.6134], ["O", "8d", 0.1169, 0.0435, 0.9697], ["O", "8d", 0.1755, 0.4342, 0.3781], ["O", "8d", 0.2245, 0.2999, 0.1349]], "relaxed_in": "r²SCAN", "starting_structure": "a calculated one from the Materials Project"}, "values": {"filled_shells": {"Y 4d": {"electrons_per_atom": 1.2, "centre_eV": -2.24, "lower_mark_eV": -4.1, "upper_mark_eV": -0.8}, "Ga 4s": {"electrons_per_atom": 0.5, "centre_eV": -5.43, "lower_mark_eV": -8.5, "upper_mark_eV": -3.7}, "Ga 4p": {"electrons_per_atom": 0.7, "centre_eV": -3.31, "lower_mark_eV": -4.4, "upper_mark_eV": -1.7}, "O 2p": {"electrons_per_atom": 4.9, "centre_eV": -1.79, "lower_mark_eV": -4.0, "upper_mark_eV": -0.4}}, "shares_within_0.3_eV_of_the_valence_band_top_percent": {"O 2p": 94, "Y 4d": 3, "the rest": 3}, "shares_within_0.3_eV_of_the_conduction_band_bottom_percent": {"Ga 4s": 23, "Y 4d": 11, "O 2p": 9, "Ga 4p": 1, "the rest": 56}, "shares_of_the_highest_filled_state_percent": {"O 2p": 96, "Y 4d": 2, "the rest": 2}, "shares_of_the_lowest_empty_state_percent": {"Ga 4s": 23, "Y 4d": 10, "O 2p": 6, "the rest": 60}}, "ground_state": {"method": "r²SCAN", "program": "our DFT code", "energy_above_hull_meV_per_atom": 71, "magnetic_order": "none"}, "notes_on_the_results": {"notes": ["The rest of the states lies in shells that aren't named, such as most elements' outer s, or in no orbital, as between the atoms. At the conduction-band bottom it is so large that the named shells are a poor description. Most metals' empty p shells aren't projected on, so their neighbours' counts and shares take in part of that weight.", "The remaining notes are on the crystal's structure and ground state.", "Another structure of this formula, one from the Materials Project in space group P2_1/c, lies 42 meV per atom below the crystal."]}, "run_times": {"this_property": ["Our DFT code, r²SCAN single point with density of states (60 atoms, 36 k-points, 225-point k-mesh for the density of states): 2.9 min on 16 vCPUs (Intel Xeon)."]}}